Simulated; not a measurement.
{"formula": "V4P3", "space_group": "C2/m", "property": "relaxed structure and formation energy", "method": {"name": "r²SCAN", "program": "dft", "known_error": "On magnetic metals in our tests, it missed measured formation enthalpies by 0.08 eV per atom and volumes by 2% on average. Its competing phases and elements may have used any of our builds. Put on one zero, their energies agreed within 0.13 meV per atom in nine of ten, but about one magnetic run in fifty ended in another state."}, "notes": ["A learned potential took the relaxation's first steps, and DFT finished it. No distortion of lower symmetry was looked for, except any that an order of spins or orbitals brings, so the crystal may be unstable against one.", "The hull is built from a list of measured and predicted phases of these elements, in the same method. Most of those were relaxed by a learned potential and then loosely by DFT, which in a few left the potential's cell as it was.", "In our tests the cohesive energies of 22 transition metals missed by 0.4 eV per atom on average, and a compound carries its elements' errors in proportion.", "The states at the Fermi level are averaged over about 0.1 eV.", "A label such as V1 counts that element's sites, in the structure's order.", "The formation energy is relative to bcc V and black P (measured enthalpies usually start from red P or else from white P, which lies higher).", "r²SCAN can give a metal moments that are too large, or that the real one lacks, and can choose the wrong order."], "values": {"formation_energy_eV_per_atom": -0.921, "energy_above_hull_meV_per_atom": 12, "cohesive_energy_eV_per_atom": 5.04, "band_gap_eV": 0.0, "states_at_fermi_level_per_eV_per_atom": 0.53, "unenhanced_sommerfeld_coefficient_mJ_per_K2_per_mol_of_atoms": 1.24, "density_g_per_cm3": 5.25, "volume_Å3_per_atom": 13.4, "magnetic_order": "antiferromagnetic", "kind_of_order_is_decided_in_this_method": true, "net_moment_μB_per_formula_unit": 0.0, "dimensions_of_bonding": 3, "is_polar": false, "nearest_neighbours_Å": {"V–P": 2.34}, "neighbours": {"V1": "6 P (2 at 2.38 and 4 at 2.44 Å) and 8 V (2 at 3.09, 4 at 3.11 and 2 at 3.20 Å) [VP₆ octahedron, angles 82 to 98°]", "V2": "4 P (2 at 2.43 and 2 at 2.55 Å) and 10 V (4 at 2.61, 4 at 2.76 and 2 at 3.20 Å)", "V3": "6 P at 2.36 to 2.50 Å and 6 V at 2.89 to 3.20 Å [VP₆ octahedron, angles 80 to 99°]", "V4": "5 P (2 at 2.40 and 3 at 2.45 Å) and 10 V at 2.76 to 3.20 Å", "V5": "5 P (1 at 2.34, 2 at 2.38 and 2 at 2.43 Å) and 9 V at 2.61 to 3.20 Å", "P1": "7 V at 2.36 to 2.43 Å", "P2": "8 V at 2.43 to 2.55 Å", "P3": "6 V at 2.34 to 2.48 Å"}, "lowest_mixture_of_other_formulas": [{"formula": "V3P2", "space_group": "P4/m", "share_of_atoms": 0.714, "formation_energy_eV_per_atom": -0.926, "structure_is_by_analogy": true}, {"formula": "VP", "space_group": "P6_3/mmc", "share_of_atoms": 0.286, "formation_energy_eV_per_atom": -0.918, "structure_is_from": "the Materials Project"}], "energy_above_that_mixture_meV_per_atom": 2}, "structure": {"cell": {"a": 13.344, "b": 3.204, "c": 8.896, "beta": 99.4}, "sites": [["V", "2a", 0, 0, 0], ["V", "2c", 0, 0, 0.5], ["V", "4i", 0.2231, 0, 0.1642], ["V", "4i", 0.3425, 0, 0.56], ["V", "4i", 0.4392, 0, 0.2714], ["P", "4i", 0.0699, 0, 0.2643], ["P", "4i", 0.1792, 0, 0.6515], ["P", "4i", 0.364, 0, 0.0144]], "relaxed_in": "r²SCAN", "before_relaxation": {"source": "a guess, made by putting other elements into another crystal's structure, and relaxing or resizing it with learned potentials", "space_group": "C2/m", "cell": {"a": 13.342, "b": 3.205, "c": 8.778, "beta": 100.47}, "sites": [["V", "2a", 0, 0, 0], ["V", "2c", 0, 0, 0.5], ["V", "4i", 0.224, 0, 0.1883], ["V", "4i", 0.3385, 0, 0.5553], ["V", "4i", 0.4385, 0, 0.2665], ["P", "4i", 0.0688, 0, 0.2667], ["P", "4i", 0.1759, 0, 0.6525], ["P", "4i", 0.3576, 0, 0.0064]]}}, "notes_on_the_results": {"notes": ["Through its 4 to 6 P, each V shares faces with 0 to 2 V, edges with 6 to 11 V, and corners with 10 to 15 V (V–P–V 122 to 155°).", "The crystal lies 12 meV per atom above another structure of this formula, one from the Materials Project in space group Cmcm. That structure has a formation energy of −0.933 eV per atom and 13.2 Å³ per atom, and is listed with 28 atoms in its primitive cell. On its own mesh of k-points, that structure's gap is zero in r²SCAN (a full calculation may find another magnetic order, and a gap that differs by about 1 eV). The Materials Project or the COD lists a sample in that space group."]}, "run_times": {"relaxation_and_ground_state": ["The learned potential PET-OMat, first guess at the structure, which DFT may not use (14 atoms): 9 s on 4 vCPUs (Intel Xeon).", "r²SCAN single point (14 atoms, 60 k-points, spin-polarised): 17 s on 4 vCPUs (AMD EPYC).", "r²SCAN single point, 76 runs: from 6 s (14 atoms, 240 k-points, light settings) to 38 s (28 atoms, 270 k-points, spin-polarised) on 16 vCPUs, summing to 23 min.", "r²SCAN relaxation, 3 runs (spin-polarised): from 38 s (14 atoms, 240 k-points, 8 steps) to 63 s (28 atoms, 120 k-points, 10 steps) on 16 vCPUs (AMD EPYC), summing to 2.4 min.", "r²SCAN single point, 8 runs (14 atoms, spin-polarised, light settings): from 23 s to 85 s (both of those: 240 k-points) on 16 vCPUs (AMD EPYC), summing to 6.8 min.", "r²SCAN single point with band energies (28 atoms, 270 k-points, bands at 184 k-points, spin-polarised): 93 s on 16 vCPUs (AMD EPYC).", "Together these used 9.0 vCPU-hours."]}}